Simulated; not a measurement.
{"formula": "Y2Zn2Al", "space_group": "Cmmm", "property": "plasma frequency and Fermi velocity", "method": {"name": "r²SCAN", "program": "The DFT code and BoltzTraP2 26.3.1", "known_error": "In our tests on 28 metals, its plasma frequencies missed the measured ones by 13% in the median and were mostly too high, most of all in the magnets Fe and FeSn, at 1.7 and 2.6 times the measured."}, "notes": ["BoltzTraP2 interpolated the bands from 822 irreducible k-points. The sums over the Fermi surface are at 300 K, without spin–orbit coupling. The plasma frequency is Drude's, unscreened. All electrons are taken to have one mean free path λ, which isn't calculated. Correlations that make electrons heavier are left out."], "structure": {"cell": {"a": 4.351, "b": 13.773, "c": 3.56}, "sites": [["Y", "4i", 0, 0.1213, 0], ["Zn", "4j", 0, 0.2992, 0.5], ["Al", "2c", 0.5, 0, 0.5]], "relaxed_in": "r²SCAN", "starting_structure": "a calculated one from the Alexandria database"}, "values": {"plasma_frequency_eV": 4.28, "rms_fermi_velocity_1e5_m_per_s": 4.53, "resistivity_times_mean_free_path_1e-16_ohm_m2": 13.2, "lowest_plasma_frequency_eV": 3.25, "highest_plasma_frequency_eV": 4.82, "resistivity_times_mean_free_path_along_best_axis_1e-16_ohm_m2": 10.1, "resistivity_times_mean_free_path_along_worst_axis_1e-16_ohm_m2": 20.4}, "ground_state": {"method": "r²SCAN", "program": "dft", "energy_above_hull_meV_per_atom": 35, "magnetic_order": "none"}, "notes_on_the_results": {"notes": ["The plasma frequency is 4.82 eV along c, 4.59 along b and 3.25 along a, with a root mean square of 4.28. On their own k-mesh, these sums have 0.73 states per eV and atom at the Fermi level.", "The resistivity times λ is 10.1 × 10⁻¹⁶ Ω m² along c, 12.5 along b and 20.4 along a, with a harmonic mean of 13.2."]}, "run_times": {"this_property": ["r²SCAN single point with band energies, 4 runs (5 atoms, 432 k-points): from 11 s (bands at 132 k-points) to 22 s (bands at 320 k-points) on 4 vCPUs (Intel Xeon), summing to 69 s.", "r²SCAN single point with band energies (5 atoms, 432 k-points, bands at 822 k-points): 11 s on 16 vCPUs (Intel Xeon).", "BoltzTraP2, band interpolation and Boltzmann transport, 3 runs (5 atoms, 5 bands): from 7 s (132 irreducible k-points) to 8 s (822 irreducible k-points) on 4 vCPUs (Intel Xeon), summing to 22 s.", "Together these used 9.0 vCPU-minutes."]}}